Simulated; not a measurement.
{"formula": "Tl3Mn2SnCl9", "space_group": "P-3m1", "property": "band gap", "method": {"name": "HSE06, without phonons or spin–orbit coupling, but for the values that name the coupling", "program": "dft", "known_error": "In our tests on 44 magnetic insulators of 3d metals, HSE06 missed the measured gap, mostly an edge of absorption, by 0.7 eV on average, and was usually too wide."}, "notes": ["Excitations within a partly filled d shell can absorb light far below this gap.", "That is with the moments along c, and is only an estimate, since a magnet's band edges may be other states in the two methods.", "The remaining notes are on the crystal's structure and ground state.", "r²SCAN+U+rVV10 can choose the wrong magnetic order, or give one to a crystal that really has none."], "structure": {"cell": {"a": 7.182, "c": 9.24}, "sites": [["Tl", "1a", 0, 0, 0], ["Tl", "2d", "1/3", "2/3", 0.2843], ["Mn", "2d", "1/3", "2/3", 0.8406], ["Sn", "1b", 0, 0, 0.5], ["Cl", "3e", 0.5, 0, 0], ["Cl", "6i", 0.1695, 0.8305, 0.6915]], "relaxed_in": "r²SCAN+U+rVV10 (U = 1.7 eV on Mn)", "starting_structure": "a calculated one from the Alexandria database"}, "values": {"band_gap_eV": 3.56, "gap_type": "indirect", "valence_top_at": "K", "conduction_bottom_at": "L", "least_direct_gap_eV": 3.67, "least_direct_gap_at": "L", "band_gap_with_spin_orbit_eV": 3.21, "sizes_of_the_largest_moments_within_atomic_spheres_μB": {"Mn": 4.42}}, "ground_state": {"method": "r²SCAN+U+rVV10", "program": "dft", "energy_above_hull_meV_per_atom": 52, "band_gap_eV": 2.94, "band_gap_with_spin_orbit_eV": 2.6, "magnetic_order": "antiferromagnetic"}, "notes_on_the_results": {"notes": ["The gap with spin–orbit coupling is HSE06's, less the 0.35 eV that the coupling takes from the gap in r²SCAN+U+rVV10 on this structure."]}, "run_times": {"this_property": ["HSE06 single point with band energies (15 atoms, 18 k-points, bands at 3 k-points, spin-polarised): 76 s on 16 vCPUs (Intel Xeon)."]}}